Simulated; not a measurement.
{"formula": "Li4RhH5", "space_group": "I4/mmm", "property": "Seebeck coefficient against doping and temperature", "of": {"carriers": "electrons"}, "method": {"name": "Boltzmann equation at a constant relaxation time, on r²SCAN's bands with spin–orbit coupling", "program": "The DFT code and BoltzTraP2 26.3.1", "known_error": "In our tests on six undoped semimetals at 300 K, it had the wrong sign in four, and missed the measured coefficients by 9 to 177 μV/K. In later tests with the DFT code on ScAs and WSi₂, whose bands overlap by over 1 eV, it had the right signs, and missed their small coefficients by up to 7 μV/K. Our only test on a doped crystal whose bands overlap by over 0.1 eV in r²SCAN was Cu₃SbSe₄, which is really a semiconductor, and there it missed measured coefficients by up to 340 μV/K."}, "notes": ["Each mass is that of one parabolic band with as many electrons and the same conductivity or Seebeck coefficient. Those are of the electrons alone, and count the undoped crystal's own among them.", "The values without an axis are for grains of all orientations side by side.", "While one sign of carrier conducts, the coefficient depends on how the relaxation time changes with energy, and not on its length. The second set of values has scattering in proportion to the density of states, which in doped crystals missed measurements by more, nearly always falling short, and sometimes had the wrong sign. Among undoped semimetals it had the measured sign in CoSi, NbP, NbAs, TaAs and ScAs, but on r²SCAN's bands not in Fe₂VAl.", "Doping only moves the Fermi level in the static crystal's bands, which is crude at 10²¹ per cm³. Phonon drag and polarons are left out, and whether the crystal can be so doped or so heated isn't calculated.", "The remaining notes are on the crystal's structure and ground state.", "Another structure of this formula, one from Alexandria in space group I4/m, lies 56 meV per atom below the crystal.", "A real form can lie above another if it is made at high pressure or temperature. DFT can also misrank two forms, as r²SCAN puts rutile above anatase, and hcp Co above bcc."], "caution": "Some of these results are doubtful; see the notes after them.", "structure": {"cell": {"a": 6.497, "c": 3.911}, "sites": [["Li", "8i", 0.2894, 0, 0], ["Rh", "2b", 0, 0, 0.5], ["H", "2a", 0, 0, 0], ["H", "8j", 0.2311, 0.5, 0]], "relaxed_in": "r²SCAN", "starting_structure": "a calculated one from the Materials Project"}, "values": {"net_doping_per_cm3": [1e+18, 1e+19, 1e+20, 1e+21], "seebeck_coefficient_microvolt_per_K": {"300 K": [-1, -1, -1, -1], "600 K": [-1, -1, -1, -1], "900 K": [-2, -2, -2, -1]}, "seebeck_coefficient_with_scattering_by_density_of_states_microvolt_per_K": {"300 K": [6, 6, 6, 8], "600 K": [10, 10, 11, 12], "900 K": [12, 12, 12, 12]}, "seebeck_coefficient_by_axis_microvolt_per_K": {"a": {"300 K": [-3, -3, -3, -3], "600 K": [-7, -7, -6, -5], "900 K": [-9, -9, -9, -7]}, "c": {"300 K": [3, 3, 3, 2], "600 K": [5, 5, 5, 5], "900 K": [8, 8, 8, 7]}}, "conductivity_over_relaxation_time_1e18_per_ohm_m_s": {"300 K": [370, 370, 370, 370], "600 K": [370, 370, 370, 370], "900 K": [370, 370, 370, 370]}, "conductivity_over_relaxation_time_by_axis_1e18_per_ohm_m_s": {"a": {"300 K": [320, 320, 320, 330], "600 K": [320, 320, 320, 320], "900 K": [310, 310, 310, 320]}, "c": {"300 K": [480, 480, 480, 470], "600 K": [480, 480, 480, 470], "900 K": [480, 480, 480, 470]}}, "undoped_seebeck_coefficient_microvolt_per_K": {"300 K": -1, "600 K": -1, "900 K": -2}, "undoped_seebeck_coefficient_with_scattering_by_density_of_states_microvolt_per_K": {"300 K": 6, "600 K": 10, "900 K": 12}, "undoped_seebeck_coefficient_by_axis_microvolt_per_K": {"a": {"300 K": -3, "600 K": -7, "900 K": -10}, "c": {"300 K": 3, "600 K": 5, "900 K": 8}}, "undoped_conductivity_over_relaxation_time_1e18_per_ohm_m_s": {"300 K": 370, "600 K": 370, "900 K": 370}, "undoped_conductivity_over_relaxation_time_by_axis_1e18_per_ohm_m_s": {"a": {"300 K": 320, "600 K": 320, "900 K": 310}, "c": {"300 K": 480, "600 K": 480, "900 K": 480}}, "undoped_carriers_of_each_sign_per_cm3": {"300 K": 4.2e+21, "600 K": 4.2e+21, "900 K": 4.3e+21}, "fermi_level_above_the_conduction_band_bottom_eV": {"300 K": [1.18, 1.18, 1.19, 1.24], "600 K": [1.18, 1.18, 1.18, 1.23], "900 K": [1.17, 1.17, 1.18, 1.23]}, "conductivity_mass_in_electron_masses": {"300 K": [0.63, 0.63, 0.63, 0.66], "600 K": [0.63, 0.63, 0.64, 0.66], "900 K": [0.64, 0.64, 0.64, 0.67]}, "seebeck_mass_in_electron_masses": {"300 K": [0.77, 0.77, 0.77, 0.81], "600 K": [0.77, 0.77, 0.77, 0.8], "900 K": [0.77, 0.77, 0.77, 0.79]}, "highest_power_factor_over_relaxation_time_1e10_W_per_m_K2_s": {"300 K": 0.017, "600 K": 0.083, "900 K": 0.16}, "doping_at_that_power_factor_per_cm3": {"300 K": 1e+17, "600 K": 1e+17, "900 K": 1e+17}, "seebeck_coefficient_at_that_power_factor_microvolt_per_K": {"300 K": -1, "600 K": -1, "900 K": -2}, "overlap_of_these_bands_eV": 2.04}, "ground_state": {"method": "r²SCAN", "program": "dft", "energy_above_hull_meV_per_atom": 79, "magnetic_order": "none"}, "notes_on_the_results": {"notes": ["The undoped crystal's own electrons and holes change the coefficient by 10 μV/K or more up to 10²¹ per cm³ at 300 K, up to 10²¹ at 600 K and up to 10²¹ at 900 K, and the second set's often at heavier doping and lower temperature too. Those values hang on the overlap, and on giving electrons and holes the same relaxation time. r²SCAN can close a real gap.", "The bands have an overlap of 2.04 eV, against an overlap of 1.88 eV without spin–orbit coupling. A narrow gap or an overlap can change much with the method, and these results with it.", "Within 0.3 eV of their bottom, the conduction bands have minima at a point near k = (1, 0, 0.3) (2 valleys). Here k is in the reciprocal axes of the conventional cell. Valleys with a barrier of under 15 meV between them count as one.", "BoltzTraP2 interpolated the bands from 829 k-points that symmetry leaves distinct, and misses further points in and around the overlap by about 2 meV.", "If the real crystal has a gap, even HSE06 may leave it too narrow or closed, since the structure was relaxed without one, which can move the bonds that set it.", "The undoped values hang on the overlap, and the coefficient above all on the assumption that electrons and holes have the same relaxation time. At 300, 600 and 900 K the two sets disagree even in its sign, so the bands alone don't settle it.", "The highest power factor is sought among the dopings of 10¹⁷ to 10²¹ per cm³ that give the coefficient the carriers' own sign, and leave the Fermi level within 0.5 eV of the overlap. At 300, 600 and 900 K it is still rising at one of those limits. At 300, 600 and 900 K its coefficient is under 100 μV/K in size, so the carriers' own conduction of heat would leave a poor thermoelectric.", "The remaining notes are on the crystal's structure and ground state.", "The crystal's relaxation began in space group Cmcm with 20 atoms in the primitive cell, and ended within 0.03 Å of the higher symmetry of space group I4/mmm."]}, "run_times": {"this_property": ["r²SCAN+SOC single point with band energies, 4 runs (10 atoms, 768 k-points): from 6 s (bands at 60 k-points) to 11 s (bands at 263 k-points) on 16 vCPUs (AMD EPYC), summing to 39 s.", "BoltzTraP2, band interpolation and Boltzmann transport (10 atoms, 3 bands, 829 irreducible k-points): 48 s on 4 vCPUs (AMD EPYC).", "BoltzTraP2, band interpolation and search for valleys (10 atoms, 3 bands, 829 irreducible k-points): 43 s on 4 vCPUs (AMD EPYC).", "Together these used 16 vCPU-minutes."]}}